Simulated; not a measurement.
{"material": "amorphous SiO₂/largely crystalline HfO₂ with an oxide layer of 75% La and 25% Nb", "family": "dipole layers between amorphous silica and largely crystalline hafnia", "design": {"dopant": "Nb", "codopant": "La", "share": 75}, "added_cations_1e14_per_cm2": {"La": 5.44, "Nb": 1.81}, "method": "Learned potentials made this structure. NEP89 quenched the two films, and PET-MAD relaxed them, and then, with every mass set to 25 u, melted the middle of the stack at 5000 K, held it at 3200 K for 4.5 ps, cooled it to 1400 K in 9 ps and then to 100 K, and relaxed it. r²SCAN at 500 eV (PAW, Γ point, dipole correction) then relaxed it for up to 12 steps, towards 0.12 eV/Å. Atoms tagged 0 stayed where the potentials put them, and those tagged 2 moved as one body. The undoped stacks' and crystalline oxides' values were calculated beforehand in the DFT code, with the same PAW files. A threshold shift is the vacuum step of a blank, which is the same stack with a layer of HfO₂, less this stack's.", "check_against_measurements": "This method missed its check: for six elements, differences between mean shifts were 0.32 V off, where 0.25 was allowed and predicting no change gives 0.44. That supports a large change's direction, and not its size. The other quantities are unchecked. No measured shift was compared for Nb.", "limits": "There is no silicon channel, gate metal or fixed charge, and the layer was put at the interface by hand. The potentials have no explicit long-range electrostatics. PET-MAD's energies favour large dipoles more than r²SCAN's do, so it probably exaggerates differences between layers. The slab's free faces can set its gap. The melt's height is fixed by an assumed volume for each oxide, which the added thickness mostly repeats.", "note": "This is one small glass. Its step scatters from glass to glass by 0.6 to 1.2 V, depending on the layer, so only the mean of many is a prediction. A state's shares are as the DFT code divides it among the atoms, and another division would give other shares.", "zero_of_the_shifts": "The blank only adds HfO₂ to HfO₂, which should shift nothing, yet its vacuum step lies 0.26 ± 0.05 V from that of the stack with no layer, for an unknown cause. So the zero of these shifts is unsure by about that much, and those from the blank were mostly more negative than the measured ones.", "threshold_shift_of_all_cells_V": {"mean": -0.548, "standard_error": 0.065, "cells": 128, "mean_from_the_stack_with_no_layer": -0.283}, "r2SCAN": {"vacuum_step_hafnia_less_silica_eV": -1.088, "slab_gap_eV": 4.144, "highest_filled_state_shares": {"Si": 0.0, "O": 0.94, "Hf": 0.05, "La": 0.01, "Nb": 0.0}, "lowest_empty_state_shares": {"Si": 0.0, "O": 0.39, "Hf": 0.58, "La": 0.01, "Nb": 0.02}, "threshold_shift_V": -0.305, "largest_force_left_eV_per_angstrom": 0.073, "dopants": {"La": {"effective_coordination_number": 5.44, "oxygen_bond_angstrom": 2.428, "share_of_its_oxygens_on_Si": 0.37, "share_of_its_oxygens_on_Hf": 0.5}, "Nb": {"effective_coordination_number": 3.95, "oxygen_bond_angstrom": 1.879, "share_of_its_oxygens_on_Si": 0.22, "share_of_its_oxygens_on_Hf": 0.22}}, "Si_O_Si_bridges": 43, "oxygens_on_one_Si": 10, "O_O_bonds": 0}, "structure_from_the_learned_potentials": {"cell_angstrom": [10.5, 10.5, 29.0], "elements": "Si O O O O O O O O O Si Si O Si O O O O O Si O O Si Si Si O O Si O O O O O Si Si Si Si O O O Si O Si O O Si O Si O O O O O O O Si Si O O Si O Si Si O O Si O O O O O Si Hf Hf O Hf Hf O O O Hf O Hf O O O O O O O O O O O Hf Hf O O O O O O O O O O O Hf O O O Hf O Hf Hf O Hf O O Hf O Hf Hf O O Hf O O Hf O O Hf Hf O Hf O O O Hf O Hf O O Hf O La O La O O La O La O O O Nb La O O O Nb O La O O", "tags": "0100100000001111101000011001101000111101010101101010101100100110000111101112121222122222222111221122211212211212121112121222111221112121111212211111111111111111111111", "positions_angstrom": [[1.001, 0.464, 6.052], [0.608, 9.08, 9.821], [0.733, 9.462, 5.425], [10.414, 1.648, 5.71], [2.541, 8.726, 11.528], [9.079, 9.995, 8.389], [3.467, 5.588, 7.264], [7.79, 6.24, 5.064], [2.524, 7.428, 5.438], [0.857, 7.606, 7.376], [3.625, 1.691, 6.515], [9.263, 5.832, 5.646], [6.338, 1.683, 12.221], [1.601, 4.154, 16.533], [4.159, 10.459, 12.705], [6.68, 4.17, 11.429], [7.552, 6.675, 11.249], [1.061, 4.887, 7.613], [0.196, 9.803, 12.373], [0.24, 6.236, 8.006], [2.949, 3.075, 7.002], [9.174, 3.035, 7.743], [0.988, 7.881, 5.774], [7.921, 5.153, 10.956], [2.598, 4.061, 10.908], [4.939, 6.402, 5.115], [7.831, 2.153, 5.686], [0.908, 1.659, 11.147], [0.155, 6.227, 9.593], [4.55, 7.909, 7.196], [5.162, 2.121, 9.878], [6.599, 3.22, 7.743], [0.977, 0.293, 7.657], [2.572, 4.368, 7.876], [6.343, 2.628, 10.918], [0.076, 10.32, 8.927], [0.251, 5.89, 11.172], [7.451, 9.126, 10.312], [10.41, 6.859, 5.054], [5.697, 8.241, 12.185], [3.802, 6.824, 6.231], [7.73, 2.356, 10.008], [9.294, 2.764, 6.12], [8.041, 4.846, 9.363], [5.089, 1.95, 5.848], [6.484, 7.84, 10.876], [3.088, 4.398, 9.399], [7.906, 3.385, 8.72], [1.386, 3.047, 10.533], [3.947, 0.714, 7.749], [3.046, 4.817, 16.181], [9.305, 6.053, 7.27], [10.362, 1.014, 10.036], [6.349, 5.993, 7.226], [1.71, 5.29, 11.59], [3.383, 10.116, 11.344], [7.565, 9.588, 8.719], [6.233, 4.165, 5.289], [0.237, 7.336, 11.868], [6.339, 5.727, 5.619], [6.504, 0.295, 8.494], [4.993, 0.713, 9.019], [0.898, 8.743, 11.42], [2.498, 0.951, 5.604], [7.126, 8.416, 7.7], [6.422, 2.822, 6.156], [9.533, 4.225, 5.394], [9.439, 4.988, 11.575], [5.682, 7.309, 9.546], [3.773, 3.743, 11.934], [4.387, 10.116, 10.059], [5.906, 7.376, 7.931], [1.846, 3.029, 19.851], [8.569, 2.98, 19.816], [1.487, 9.271, 18.196], [8.709, 6.968, 23.518], [5.254, 8.035, 19.761], [1.705, 8.222, 21.933], [3.626, 1.894, 19.639], [1.708, 0.247, 22.128], [3.458, 9.634, 22.417], [5.207, 8.222, 21.935], [7.102, 0.08, 18.606], [10.461, 5.818, 23.941], [3.457, 3.011, 23.888], [8.708, 5.495, 22.131], [10.458, 8.258, 23.89], [5.206, 2.972, 21.932], [6.954, 3.01, 23.887], [6.957, 8.26, 23.893], [3.459, 0.571, 23.942], [5.374, 9.542, 18.309], [3.464, 4.36, 20.217], [8.461, 6.635, 17.876], [3.458, 4.383, 22.417], [10.458, 9.633, 22.419], [10.478, 6.752, 19.574], [7.207, 8.378, 15.622], [10.458, 3.01, 23.886], [6.957, 0.571, 23.946], [1.708, 2.973, 21.932], [2.61, 7.303, 14.661], [1.205, 1.431, 18.961], [3.458, 5.82, 23.944], [3.37, 9.377, 20.207], [8.707, 8.222, 21.935], [5.21, 0.247, 22.127], [10.378, 0.026, 18.591], [2.693, 9.714, 15.832], [5.207, 5.497, 22.128], [7.328, 4.904, 15.943], [6.957, 9.633, 22.421], [2.904, 2.076, 13.927], [1.709, 6.967, 23.515], [5.176, 3.189, 19.79], [2.16, 6.988, 17.648], [6.712, 6.625, 16.502], [8.707, 0.246, 22.132], [7.02, 9.447, 20.321], [5.208, 1.718, 23.515], [3.491, 6.874, 19.836], [8.708, 1.718, 23.517], [5.207, 6.968, 23.517], [6.956, 5.821, 23.941], [7.495, 0.606, 16.717], [8.722, 9.696, 15.9], [6.467, 1.953, 18.872], [10.458, 0.57, 23.942], [1.709, 1.72, 23.515], [8.806, 3.758, 18.034], [10.464, 9.28, 20.292], [1.734, 7.992, 19.756], [6.956, 4.384, 22.417], [8.68, 9.221, 18.191], [10.459, 4.384, 22.416], [5.329, 3.401, 14.4], [5.003, 4.077, 18.005], [8.842, 1.069, 19.444], [8.632, 7.838, 19.757], [1.71, 5.498, 22.125], [9.949, 5.372, 18.072], [3.454, 8.261, 23.887], [8.707, 2.972, 21.933], [3.623, 5.582, 18.224], [5.248, 0.751, 15.014], [4.95, 8.814, 14.343], [10.402, 3.922, 20.202], [6.618, 2.928, 16.402], [10.278, 0.364, 16.648], [5.289, 6.617, 15.016], [0.94, 0.945, 14.623], [8.889, 0.222, 14.241], [3.342, 0.204, 18.127], [5.194, 6.833, 17.891], [10.482, 8.423, 15.658], [2.259, 0.768, 11.132], [4.665, 1.795, 13.635], [8.659, 0.42, 12.086], [6.901, 6.96, 20.015], [6.964, 4.076, 20.349], [1.347, 2.676, 16.059], [1.748, 8.087, 16.07], [0.046, 1.879, 12.488], [3.842, 5.188, 13.983], [0.364, 5.197, 16.316], [1.721, 4.286, 18.229]]}, "structure_after_r2SCAN": {"cell_angstrom": [10.5, 10.5, 29.0], "elements": "Si O O O O O O O O O Si Si O Si O O O O O Si O O Si Si Si O O Si O O O O O Si Si Si Si O O O Si O Si O O Si O Si O O O O O O O Si Si O O Si O Si Si O O Si O O O O O Si Hf Hf O Hf Hf O O O Hf O Hf O O O O O O O O O O O Hf Hf O O O O O O O O O O O Hf O O O Hf O Hf Hf O Hf O O Hf O Hf Hf O O Hf O O Hf O O Hf Hf O Hf O O O Hf O Hf O O Hf O La O La O O La O La O O O Nb La O O O Nb O La O O", "tags": "0100100000001111101000011001101000111101010101101010101100100110000111101112121222122222222111221122211212211212121112121222111221112121111212211111111111111111111111", "positions_angstrom": [[1.001, 0.464, 6.052], [0.586, 9.059, 9.799], [0.733, 9.462, 5.425], [10.414, 1.648, 5.71], [2.521, 8.722, 11.484], [9.079, 9.995, 8.389], [3.467, 5.588, 7.264], [7.79, 6.24, 5.064], [2.524, 7.428, 5.438], [0.857, 7.606, 7.376], [3.625, 1.691, 6.515], [9.263, 5.832, 5.646], [6.26, 1.706, 12.201], [1.331, 4.098, 16.358], [4.095, 10.483, 12.643], [6.645, 4.194, 11.398], [7.542, 6.687, 11.249], [1.061, 4.887, 7.613], [0.182, 9.829, 12.326], [0.24, 6.236, 8.006], [2.949, 3.075, 7.002], [9.174, 3.035, 7.743], [0.988, 7.881, 5.774], [7.904, 5.163, 10.95], [2.569, 4.033, 10.86], [4.939, 6.402, 5.115], [7.831, 2.153, 5.686], [0.879, 1.667, 11.072], [0.15, 6.226, 9.593], [4.55, 7.909, 7.196], [5.134, 2.132, 9.842], [6.599, 3.22, 7.743], [0.977, 0.293, 7.657], [2.572, 4.368, 7.876], [6.284, 2.656, 10.907], [0.075, 10.304, 8.912], [0.234, 5.882, 11.171], [7.434, 9.117, 10.303], [10.41, 6.859, 5.054], [5.629, 8.248, 12.142], [3.802, 6.824, 6.231], [7.696, 2.365, 10.016], [9.294, 2.764, 6.12], [8.04, 4.849, 9.358], [5.089, 1.95, 5.848], [6.46, 7.835, 10.871], [3.102, 4.419, 9.389], [7.906, 3.385, 8.72], [1.357, 3.046, 10.435], [3.947, 0.714, 7.749], [2.784, 4.741, 16.02], [9.305, 6.053, 7.27], [10.336, 1.021, 9.972], [6.349, 5.993, 7.226], [1.69, 5.247, 11.585], [3.346, 10.116, 11.278], [7.565, 9.588, 8.719], [6.233, 4.165, 5.289], [0.244, 7.326, 11.866], [6.339, 5.727, 5.619], [6.504, 0.295, 8.494], [4.991, 0.713, 9.009], [0.874, 8.741, 11.402], [2.498, 0.951, 5.604], [7.126, 8.416, 7.7], [6.422, 2.822, 6.156], [9.533, 4.225, 5.394], [9.42, 4.987, 11.571], [5.674, 7.294, 9.539], [3.744, 3.659, 11.862], [4.385, 10.101, 10.027], [5.906, 7.376, 7.931], [1.598, 2.937, 19.639], [8.31, 2.858, 19.609], [1.25, 9.171, 17.976], [8.455, 6.853, 23.3], [5.016, 7.933, 19.547], [1.451, 8.107, 21.716], [3.361, 1.816, 19.43], [1.454, 0.132, 21.911], [3.204, 9.519, 22.2], [4.953, 8.107, 21.718], [6.863, -0.033, 18.37], [10.207, 5.703, 23.724], [3.204, 2.896, 23.671], [8.454, 5.38, 21.914], [10.204, 8.143, 23.673], [4.952, 2.857, 21.715], [6.7, 2.895, 23.67], [6.703, 8.146, 23.676], [3.205, 0.456, 23.724], [5.138, 9.422, 18.059], [3.224, 4.267, 19.994], [8.228, 6.527, 17.746], [3.204, 4.268, 22.2], [10.204, 9.518, 22.202], [10.254, 6.657, 19.395], [7.001, 8.312, 15.458], [10.204, 2.895, 23.669], [6.703, 0.456, 23.729], [1.454, 2.858, 21.715], [2.356, 7.211, 14.506], [0.949, 1.344, 18.764], [3.204, 5.705, 23.727], [3.127, 9.282, 19.992], [8.453, 8.107, 21.718], [4.956, 0.132, 21.91], [10.145, -0.072, 18.4], [2.489, 9.631, 15.643], [4.953, 5.382, 21.911], [7.18, 4.886, 15.737], [6.703, 9.518, 22.204], [2.727, 2.096, 13.81], [1.455, 6.852, 23.298], [4.93, 3.087, 19.563], [1.932, 6.894, 17.474], [6.518, 6.552, 16.336], [8.453, 0.131, 21.915], [6.765, 9.352, 20.099], [4.954, 1.603, 23.298], [3.252, 6.777, 19.653], [8.454, 1.604, 23.3], [4.953, 6.853, 23.3], [6.702, 5.706, 23.724], [7.311, 0.523, 16.51], [8.54, 9.61, 15.704], [6.199, 1.825, 18.656], [10.204, 0.456, 23.725], [1.455, 1.605, 23.298], [8.544, 3.633, 17.824], [10.218, 9.177, 20.083], [1.502, 7.886, 19.543], [6.702, 4.269, 22.2], [8.454, 9.118, 17.971], [10.205, 4.269, 22.199], [5.164, 3.416, 14.306], [4.78, 3.975, 17.784], [8.587, 0.956, 19.234], [8.396, 7.743, 19.552], [1.456, 5.383, 21.908], [9.711, 5.245, 17.934], [3.2, 8.146, 23.67], [8.453, 2.857, 21.716], [3.4, 5.483, 18.039], [5.004, 0.792, 15.014], [4.806, 8.813, 14.302], [10.128, 3.841, 19.977], [6.515, 2.87, 16.243], [10.071, 0.274, 16.462], [5.054, 6.599, 14.898], [0.783, 0.864, 14.471], [8.707, 0.159, 14.058], [3.111, 0.118, 17.933], [4.979, 6.713, 17.729], [10.25, 8.318, 15.468], [2.228, 0.769, 11.035], [4.491, 1.811, 13.583], [8.575, 0.478, 11.932], [6.662, 6.873, 19.844], [6.714, 3.96, 20.134], [1.079, 2.619, 15.897], [1.511, 8.007, 15.911], [-0.014, 1.907, 12.383], [3.624, 5.171, 13.862], [0.087, 5.134, 16.153], [1.441, 4.215, 18.048]]}, "run_times": ["melt and quench of 2 cells with the learned potential PET-MAD, 64 runs (166 atoms): 2,450 to 6,468 s each on 4 vCPUs (AMD EPYC, Intel Xeon).", "r²SCAN relaxation, 128 runs (166 atoms): 124 to 1,191 s each on 16 vCPUs (AMD EPYC, Intel Xeon).", "HSE06 single point, 4 runs (166 atoms): 526 to 824 s each on 16 vCPUs (AMD EPYC, Intel Xeon)."]}